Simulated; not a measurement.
{"formula": "Ti3Ni3PdAs4", "space_group": "Pm", "property": "orbital make-up of the electronic states", "method": {"name": "r²SCAN, with Löwdin's projections of the states", "program": "our DFT code", "known_error": "In our tests on 61 crystals, our DFT code and VASP agreed within 0.05 eV on a centre and 1 point on a share nine times in ten, but another choice of orbitals often changes a share by 10 to 60% of itself, and typically moves a centre by 0.1 eV, or by 0.3 for an early metal's d and 0.7 for a metal's p."}, "notes": ["Our DFT code projects the states on free atoms' orbitals, made orthogonal by Löwdin's method, and our own script averages over energy, so counts and shares are approximate.", "A shell's centre is the mean energy of the middle 80% of its filled states, over all its element's atoms, and its marks are the means around their 10% and 90% points. Its count includes its share of the bonds, so a formally empty shell has one too.", "Energies are from the Fermi level, and states are counted down to −12 eV, or −17 for Ti 3d, As 4s and As 4p. A shell may have gaps between its marks, so its centre is a mean and needn't be a level. Weight in a distant band can pull a mark far out, and the centre too.", "Densities of states are of both spins, and are converged to about 5%, except beside narrow peaks and in dips. Those at the Fermi level are averaged over about 0.1 eV, so beside a steep edge they take in its tail.", "The rest of the states lies in shells that aren't named, such as most elements' outer s, or in no orbital, as between the atoms. Most metals' empty p shells aren't projected on, so their neighbours' counts and shares take in part of that weight."], "values": {"filled_shells": {"Ti 3d": {"electrons_per_atom": 3.0, "centre_eV": -2.38, "lower_mark_eV": -6.3, "upper_mark_eV": -0.6}, "Ni 3d": {"electrons_per_atom": 8.9, "centre_eV": -2.33, "lower_mark_eV": -4.2, "upper_mark_eV": -1.0}, "Pd 4d": {"electrons_per_atom": 9.2, "centre_eV": -3.94, "lower_mark_eV": -5.8, "upper_mark_eV": -1.8}, "As 4s": {"electrons_per_atom": 1.6, "centre_eV": -12.3, "lower_mark_eV": -13.1, "upper_mark_eV": -8.4}, "As 4p": {"electrons_per_atom": 3.9, "centre_eV": -4.45, "lower_mark_eV": -6.5, "upper_mark_eV": -1.4}}, "states_at_the_fermi_level_per_eV_per_atom": 0.17, "mean_states_per_eV_per_atom_in_ranges_from_the_fermi_level": {"−1.5 to 0 eV": 0.67, "−0.3 to 0 eV": 0.18, "0 to 0.3 eV": 0.56, "0 to 1.5 eV": 0.77}, "shares_at_the_fermi_level_percent": {"Ti 3d": 55, "Ni 3d": 24, "As 4p": 13, "Pd 4d": 4, "As 4s": 1, "the rest": 4}, "states_at_the_fermi_level_per_eV_per_atom_of_its_element": {"Ti 3d": 0.34, "Ni 3d": 0.15, "Pd 4d": 0.068, "As 4s": 0.004, "As 4p": 0.059}}, "structure": {"cell": {"a": 6.279, "b": 3.696, "c": 7.163, "beta": 90.66}, "sites": [["Ti", "1a", 0, 0, 0], ["Ti", "1a", 0.488, 0, 0.1226], ["Ti", "1b", 0.56, 0.5, 0.5029], ["Ni", "1a", 0.4011, 0, 0.7538], ["Ni", "1b", 0.1843, 0.5, 0.2487], ["Ni", "1b", 0.6463, 0.5, 0.8711], ["Pd", "1a", 0.8903, 0, 0.3847], ["As", "1a", 0.2826, 0, 0.4397], ["As", "1a", 0.7837, 0, 0.7087], ["As", "1b", 0.2689, 0.5, 0.9199], ["As", "1b", 0.7773, 0.5, 0.1765]], "relaxed_in": "r²SCAN", "starting_structure": "a calculated one from the Open Quantum Materials Database"}, "ground_state": {"method": "r²SCAN", "program": "our DFT code", "energy_above_hull_meV_per_atom": 9, "magnetic_order": "none"}, "notes_on_the_results": {"notes": ["Within 1.5 eV of the Fermi level the density of states, per eV and atom and averaged over about 0.1 eV, is highest (1.17) at −0.65 eV. Within 1.5 eV of the Fermi level it is lowest (0.16) at −0.05 eV."]}, "run_times": {"this_property": ["Our DFT code, r²SCAN single point with density of states (11 atoms, 300 k-points, 1,782-point k-mesh for the density of states): 72 s on 16 vCPUs (AMD EPYC)."]}}